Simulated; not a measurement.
{"formula": "K2Sc2Bi2S", "space_group": "I4/mmm", "property": "relaxed structure and formation energy", "method": {"name": "r²SCAN+rVV10", "program": "dft"}, "notes": ["A learned potential took the relaxation's first steps, and DFT finished it. No distortion of lower symmetry was looked for, except any that an order of spins or orbitals brings, so the crystal may be unstable against one.", "The values with spin–orbit coupling rest on a further run, with no atom moved. All the others leave it out.", "The hull is built from a list of measured and predicted phases of these elements, in the same method. Most of those were relaxed by a learned potential and then loosely by DFT, which in a few left the potential's cell as it was.", "In our tests the cohesive energies of 22 transition metals missed by 0.4 eV per atom on average, and a compound carries its elements' errors in proportion.", "Without spin–orbit coupling, which lowers free atoms of Tl, Pb, Bi and Po, the cohesive energy is too high.", "The states at the Fermi level are averaged over about 0.1 eV.", "Our list of phases has no other structure of this formula, so none was compared."], "structure": {"cell": {"a": 4.932, "c": 17.803}, "sites": [["K", "4e", 0, 0, 0.1794], ["Sc", "4c", 0, 0.5, 0], ["Bi", "4e", 0, 0, 0.3883], ["S", "2a", 0, 0, 0]], "relaxed_in": "r²SCAN+rVV10", "before_relaxation": {"source": "a calculated one from the Alexandria database", "space_group": "I4/mmm", "cell": {"a": 4.969, "c": 18.128}, "sites": [["K", "4e", 0, 0, 0.1788], ["Sc", "4c", 0, 0.5, 0], ["Bi", "4e", 0, 0, 0.3892], ["S", "2a", 0, 0, 0]]}}, "values": {"formation_energy_eV_per_atom": -1.152, "energy_above_hull_meV_per_atom": 0, "cohesive_energy_eV_per_atom": 3.79, "band_gap_eV": 0.0, "states_at_fermi_level_per_eV_per_atom": 0.18, "unenhanced_sommerfeld_coefficient_mJ_per_K2_per_mol_of_atoms": 0.41, "density_g_per_cm3": 4.74, "volume_Å3_per_atom": 30.94, "magnetic_order": "none", "formation_energy_with_spin_orbit_eV_per_atom": -1.147, "band_gap_with_spin_orbit_eV": 0.0, "states_at_fermi_level_with_spin_orbit_per_eV_per_atom": 0.08, "dimensions_of_bonding": 3, "is_polar": false, "nearest_neighbours_Å": {"Sc–S": 2.47, "Sc–Bi": 3.17, "K–S": 3.19}, "neighbours": {"K": "1 S at 3.19 Å and 5 Bi (4 at 3.69 and 1 at 3.72 Å)", "Sc": "2 S at 2.47 Å (180° apart), 4 Bi at 3.17 Å and 4 Sc at 3.49 Å", "Bi": "4 Sc at 3.17 Å and 5 K (4 at 3.69 and 1 at 3.72 Å)", "S": "4 Sc at 2.47 Å and 2 K at 3.19 Å [SSc₄K₂ octahedron]"}, "shortest_distances_of_other_pairs_Å": {"Bi–Bi": 3.98}, "lowest_mixture_of_other_formulas": [{"formula": "K3ScBi2", "space_group": "Ibam", "share_of_atoms": 0.429, "formation_energy_eV_per_atom": -0.654, "structure_is_from": "Alexandria"}, {"formula": "KScS2", "space_group": "R-3m", "share_of_atoms": 0.286, "formation_energy_eV_per_atom": -2.056}, {"formula": "ScBi", "space_group": "P6_3/mmc", "share_of_atoms": 0.286, "formation_energy_eV_per_atom": -0.864, "structure_is_from": "our own calculations"}], "energy_above_that_mixture_meV_per_atom": -38}, "notes_on_the_results": {"notes": ["The formation energy is relative to bcc K, hcp Sc (ferromagnetic in r²SCAN+rVV10, unlike the real metal; the moments lower that metal by about 40 meV per Sc atom), rhombohedral Bi and orthorhombic S₈.", "The relaxed crystal is itself among the listed phases, one from Alexandria.", "No moments survive from a start with parallel spins.", "It has no gap, as the valence and conduction bands overlap, by at least 0.34 eV.", "With spin–orbit coupling it has no gap, as the valence and conduction bands overlap by at least 0.27 eV. Without it there is none, as they overlap by at least 0.34 eV. The two overlaps come from different k-points, so a change in them needn't all be the coupling's."], "on_the_method": {"known_error": "On compounds with a large volume per atom in our tests, it missed measured formation enthalpies by 0.06 eV per atom and volumes by 1.7% on average. Its competing phases and elements may have used any of our builds. Put on one zero, their energies agreed within 0.13 meV per atom in nine of ten, but about one magnetic run in fifty ended in another state."}}, "run_times": {"relaxation_and_ground_state": ["The learned potential PET-MAD, first guess at the structure, which DFT may not use (7 atoms): 16 s on 4 vCPUs (AMD EPYC).", "r²SCAN+rVV10 single point, 4 runs (7 atoms): from 8 s (147 k-points, light settings) to 14 s (392 k-points) on 4 vCPUs (AMD EPYC), summing to 43 s.", "r²SCAN+rVV10 relaxation (7 atoms, 243 k-points, 5 steps): 6 s on 16 vCPUs (AMD EPYC).", "r²SCAN+rVV10 single point with band energies, 2 runs (7 atoms, 243 k-points): 5 s (bands at 127 k-points) and 14 s (bands at 347 k-points) on 16 vCPUs.", "r²SCAN+rVV10 single point with band energies, 2 runs (7 atoms, 243 k-points, bands at 27 k-points): 15 to 21 s each on 4 vCPUs (Intel Xeon).", "r²SCAN+rVV10 single point with density of states (7 atoms, 147 k-points, 1,176-point k-mesh for the density of states): 10 s on 16 vCPUs (AMD EPYC).", "r²SCAN+rVV10+SOC single point with density of states (7 atoms, 147 k-points, 1,176-point k-mesh for the density of states): 15 s on 16 vCPUs (AMD EPYC).", "r²SCAN+rVV10+SOC single point with band energies (7 atoms, 147 k-points, bands at 10 k-points): 9 s on 16 vCPUs (AMD EPYC).", "Together these used 22 vCPU-minutes."]}}